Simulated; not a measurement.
{"formula": "Y3ZnAl3", "space_group": "C2/m", "property": "electric field gradients and quadrupole couplings", "method": {"name": "r²SCAN", "program": "dft", "known_error": "In our tests on 74 crystals, none a known magnet or with a U, 83 quadrupole couplings lay typically 10% from the measured ones, but small ones can be far off, and in four salts with nearly degenerate d orbitals Fe's Mössbauer splittings were mostly 1.6 to 3 times too large."}, "notes": ["The gradients are for atoms at rest. Vzz is the tensor's principal value of largest size. A coupling is the size of eQVzz/h, for the isotope's tabulated quadrupole moment Q (Stone, IAEA, INDC(NDS)-0833, 2021). A site's number counts its element's sites in the structure's order.", "The gradients are those of the magnetic state, whose order, uneven filling of the orbitals or slight distortion can give a site a gradient or an asymmetry that the structure's symmetry forbids. Where it makes a site's atoms differ, the largest is given. An NQR line leaves out the hyperfine field of that order, which would split it."], "caution": "Some of these results are doubtful; see the notes after them.", "values": {"sites": {"Y1": {"Vzz_1e21_V_per_m2": 4.19, "asymmetry": 0.6}, "Y2": {"Vzz_1e21_V_per_m2": 2.33, "asymmetry": 0.8}, "Y3": {"Vzz_1e21_V_per_m2": 2.91, "asymmetry": 0.92}, "Zn": {"Vzz_1e21_V_per_m2": 3.39, "asymmetry": 0.36, "isotope": "67Zn", "quadrupole_coupling_size_MHz": 10.0, "highest_NQR_line_MHz": 2.93}, "Al1": {"Vzz_1e21_V_per_m2": 1.64, "asymmetry": 0.11, "Vzz_axis": "at 76° to its shortest bond (to Zn)", "isotope": "27Al", "quadrupole_coupling_size_MHz": 5.8, "highest_NQR_line_MHz": 1.74}, "Al2": {"Vzz_1e21_V_per_m2": 0.87, "asymmetry": 0.54, "Vzz_axis": "along c", "isotope": "27Al", "quadrupole_coupling_size_MHz": 3.07, "highest_NQR_line_MHz": 0.877}, "Al3": {"Vzz_1e21_V_per_m2": 1.14, "asymmetry": 0.39, "Vzz_axis": "at 22° to its shortest bond (to Zn)", "isotope": "27Al", "quadrupole_coupling_size_MHz": 4.05, "highest_NQR_line_MHz": 1.18}}}, "structure": {"cell": {"a": 10.856, "b": 4.432, "c": 14.402, "beta": 110.04}, "sites": [["Y", "4i", 0.037, 0, 0.3824], ["Y", "4i", 0.1018, 0, 0.9209], ["Y", "4i", 0.2437, 0, 0.2236], ["Zn", "4i", 0.2529, 0, 0.6059], ["Al", "4i", 0.3668, 0, 0.4565], ["Al", "4i", 0.3914, 0, 0.9244], ["Al", "4i", 0.46, 0, 0.7648]], "relaxed_in": "r²SCAN", "starting_structure": "a calculated one from the Alexandria database"}, "ground_state": {"method": "r²SCAN", "program": "dft", "energy_above_hull_meV_per_atom": 6, "magnetic_order": "ferromagnetic"}, "notes_on_the_results": {"notes": ["By Löwdin's projections, Al1's p orbital along the axis of Vzz holds 0.86 electrons, and the two across it 0.98 each on average; Al2's p orbital along the axis of Vzz holds 0.78 electrons, and the two across it 0.92 each on average; Al3's p orbital along the axis of Vzz holds 0.85 electrons, and the two across it 0.94 each on average. These counts move charge from anions to cations, so they compare only between sites with like neighbours, and to about 0.03 electron. In our tests an imbalance of under 0.2 electron followed the gradient poorly.", "At Y1, Y2, Y3 and Zn, a coarser mesh of k-points may change the gradient by up to a quarter, or by 0.04 × 10²¹ V/m² where it is small.", "Where the asymmetry is near 1, Vzz's sign and axis say little.", "The remaining notes are on the crystal's structure and ground state.", "DFT often gives a metal weak moments that the real one lacks, so this one's may not be real."]}, "run_times": {"this_property": ["r²SCAN single point with electric field gradients, 2 runs (14 atoms, spin-polarised): 39 s (288 k-points) and 76 s (720 k-points) on 16 vCPUs (AMD EPYC).", "r²SCAN single point (14 atoms, 288 k-points, spin-polarised): 46 s on 16 vCPUs (AMD EPYC).", "Together these used 43 vCPU-minutes."]}}